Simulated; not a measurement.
{"formula": "LaCu2O4", "space_group": "C2/c", "property": "lattice thermal conductivity", "of": {"temperature_K": 300}, "method": {"name": "the phonons' Boltzmann equation with three-phonon, four-phonon and isotope scattering but none by spins, and wave-like tunnelling between branches, on forces from r²SCAN", "program": "The DFT code, phono3py 4.13 and FourPhonon 1.3, with our own scripts for the force constants", "known_error": "In our test of r²SCAN near 300 K on 44 crystals that are bonded in three dimensions, it lay typically 13% above single crystals' measured values and 50% above polycrystals', and one in ten was off by a factor of 2. None of those was a metal or a magnet, or held hydrogen."}, "notes": ["The crystal is taken as perfectly ordered, and any mixing of its elements on one kind of site, as in a solid solution, would usually lower the conductivity, and greatly if their masses differ widely.", "The conductivity is a mean over directions, for the perfect lattice as it is at 0 K, whether or not that survives to this temperature.", "The force constants were fitted to the forces in 98 randomly displaced supercells, with Born charges found by perturbation theory with PBEsol+U, on the crystal as relaxed in that, with a U of 7 eV on Cu.", "The forces are those of the antiferromagnetic state that was calculated, at 0 K. Heat that the spins carry is left out, and so is their scattering of phonons. That scattering would lower the lattice's part, above all where the spins are disordered. In our test at 300 K, MnF₂, MnO and MnTe, and NiO and Fe₂O₃ with a U, came out at 0.7 to 1.4 times their measured conductivities, but Cr₂O₃ at 3.4 times.", "The strongest bonds set the cubic forces' share, which says little of a loosely held atom.", "The carriers' medians are weighted by the heat that each mode carries, and that of the free path needn't be the product of the other two. These medians follow whichever modes still carry the heat, so more scattering can raise them.", "Branches are counted from the lowest at each wavevector.", "The phonons' mesh has 630 wavevectors, and a listed mode's share of the heat is that of all its equivalent wavevectors together. The modes nearest Γ also stand for the longer waves that the mesh misses, so their shares, and those of the lowest frequencies, depend on the mesh.", "Tunnelling between branches is in the conductivity, and is left out of the shares of the heat and of the medians.", "The grains' walls are taken to scatter every phonon. The values by axis within one grain have the bulk crystal's tunnelling.", "An element's sites are numbered in the order in which the structure lists them.", "The heat capacity and the diffusivity too are the vibrations' alone.", "Wavevectors q are in the reciprocal axes of the conventional cell.", "The remaining notes are on the crystal's structure and ground state.", "r²SCAN can choose the wrong magnetic order, or give one to a crystal that really has none."], "caution": "The crystal's structure or ground state is in some doubt; see the notes after the results.", "values": {"conductivity_W_per_m_K": 12, "conductivity_by_axis_W_per_m_K": {"a": 12, "b": 13, "c": 12}, "principal_conductivities_W_per_m_K": [10, 12, 13], "isotopically_pure_conductivity_W_per_m_K": 12, "conductivity_in_100_nm_grains_W_per_m_K": 6.8, "conductivity_by_axis_within_one_100_nm_grain_W_per_m_K": {"a": 6.7, "b": 7.4, "c": 6.7}, "frequency_below_which_heat_is_carried_in_100_nm_grains_cm-1": {"50%": 79, "90%": 205}, "percent_of_heat_by_the_lowest_three_branches_in_100_nm_grains": 67, "lattice_thermal_diffusivity_mm2_per_s": 4.3, "isochoric_heat_capacity_MJ_per_m3_K": 2.75, "heat_carriers": {"median_free_path_nm": 72, "median_speed_km_per_s": 2.9, "median_lifetime_ps": 22, "percent_of_heat_capacity_that_carries_half_the_heat": 0.91}, "frequency_below_which_heat_is_carried_cm-1": {"50%": 61, "90%": 148}, "percent_of_heat_by_frequency_cm-1": {"0 to 25": 10, "25 to 50": 27, "50 to 75": 27, "75 to 100": 12, "100 to 125": 9, "125 to 150": 4, "150 to 175": 2, "175 to 200": 1, "200 to 225": 1, "over 225": 5}, "percent_of_heat_by_branch": {"1": 31, "2": 23, "3": 26, "4": 4, "5": 2, "6": 2, "7 to 42": 12}, "modes_that_carry_the_most_heat": [{"branch": 3, "at": "q = (0, 1/5, 0)", "equivalent_wavevectors": 2, "frequency_cm-1": 50, "speed_km_per_s": 7.1, "lifetime_ps": 43, "percent_of_heat": 2.6}, {"branch": 3, "at": "q = (1/7, 1/5, −1/9)", "equivalent_wavevectors": 4, "frequency_cm-1": 60, "speed_km_per_s": 6.3, "lifetime_ps": 28, "percent_of_heat": 2.3}, {"branch": 3, "at": "q = (1/7, 0, 0)", "equivalent_wavevectors": 2, "frequency_cm-1": 45, "speed_km_per_s": 5.5, "lifetime_ps": 51, "percent_of_heat": 2.1}, {"branch": 3, "at": "q = (1/7, 1/5, 0)", "equivalent_wavevectors": 4, "frequency_cm-1": 63, "speed_km_per_s": 6.0, "lifetime_ps": 26, "percent_of_heat": 2.0}, {"branch": 1, "at": "q = (1/7, 0, 0)", "equivalent_wavevectors": 2, "frequency_cm-1": 19, "speed_km_per_s": 3.7, "lifetime_ps": 100, "percent_of_heat": 2.0}, {"branch": 3, "at": "q = (0, 1/5, 1/9)", "equivalent_wavevectors": 4, "frequency_cm-1": 66, "speed_km_per_s": 6.0, "lifetime_ps": 25, "percent_of_heat": 1.9}, {"branch": 3, "at": "q = (1/7, 0, −1/9)", "equivalent_wavevectors": 2, "frequency_cm-1": 39, "speed_km_per_s": 5.8, "lifetime_ps": 48, "percent_of_heat": 1.8}, {"branch": 3, "at": "q = (0, 0, 1/9)", "equivalent_wavevectors": 2, "frequency_cm-1": 47, "speed_km_per_s": 5.4, "lifetime_ps": 45, "percent_of_heat": 1.7}], "heat_capacity_weighted_anharmonic_linewidth_percent_of_frequency": 1.1, "cubic_forces_at_classical_thermal_displacements_percent_of_harmonic": 17, "four_phonon_percent_of_heat_carrying_phonons_scattering": 3, "tunnelling_percent_of_conductivity": 2}, "structure": {"cell": {"a": 8.201, "b": 9.746, "c": 5.843, "beta": 133.87}, "sites": [["La", "4e", 0, 0.3754, 0.25], ["Cu", "4a", 0, 0, 0], ["Cu", "4c", 0.25, 0.25, 0], ["O", "8f", 0.1504, 0.1757, 0.1761], ["O", "8f", 0.2261, 0.4221, 0.1117]], "relaxed_in": "r²SCAN", "starting_structure": "a calculated one from the Materials Project"}, "ground_state": {"method": "r²SCAN", "program": "dft", "energy_above_hull_meV_per_atom": 0, "magnetic_order": "antiferromagnetic", "kind_of_order_is_decided_in_this_method": false}, "notes_on_the_results": {"notes": ["The direction of the lowest principal value lies 21° from the normal to a and b.", "The conductivity would be 3% higher without four-phonon scattering, and unchanged in the relaxation-time approximation.", "Our own correction for the longest sound waves, which phono3py's mesh samples poorly, gives 14% of the conductivity.", "Tunnelling isn't calculated again for the mean values without four-phonon scattering, with one isotope of each element and in grains, but is held at 0.29 W/(m K).", "By the fitted force constants, the lowest optical mode at Γ is 132 cm⁻¹, with 60% of its kinetic energy on Cu (36% on Cu1 and 24% on Cu2) and 30% on La; and the lowest mode of the waves that double the cell, at q = (1/2, 1/2, 1/2), is 67 cm⁻¹, with 67% of its kinetic energy on La, 17% on O and 16% on Cu (16% on Cu1).", "A separate calculation of its harmonic spectrum, by frozen waves, found no imaginary mode at its own wavevectors.", "The remaining notes are on the crystal's structure and ground state.", "The magnetic order is undecided, since the lowest states are too close to rank with confidence.", "Without a U, the gap in r²SCAN of a compound with moments on an open d shell can be several times too narrow."]}, "run_times": {"this_property": ["Drawing of randomly displaced supercells: 2 s on 4 vCPUs (AMD EPYC).", "r²SCAN single point, 104 runs (spin-polarised): from 36 s (42 atoms, 36 k-points) to 5.5 min (70 atoms, 72 k-points) on 16 vCPUs, summing to 2.8 h.", "PBEsol+U single point, 4 runs (14 atoms, spin-polarised): from 12 s (36 k-points, light settings) to 21 s (60 k-points) on 4 vCPUs (AMD EPYC), summing to 65 s.", "PBEsol+U single point, 2 runs (14 atoms, spin-polarised): 18 s (256 k-points) and 36 s (252 k-points) on 16 vCPUs (AMD EPYC).", "PBEsol+U search for the lowest filling of the orbitals, 2 runs (14 atoms, 16 k-points, spin-polarised, light settings): 9 to 18 s each on 4 vCPUs (AMD EPYC).", "PBEsol+U relaxation (14 atoms, 5×5×5 k-mesh, spin-polarised, 7 steps): 30 s on 16 vCPUs (AMD EPYC).", "PBEsol+U single point with band energies, 3 runs (14 atoms, 252 k-points, spin-polarised): from 22 s (bands at 69 k-points) to 42 s (bands at 423 k-points) on 16 vCPUs (AMD EPYC), summing to 88 s.", "PBEsol+U DFPT permittivity and Born charges with their ground state (14 atoms, 252 k-points, 640-point k-mesh for the field's response in a reduced basis, spin-polarised): 7.4 min on 32 vCPUs (AMD EPYC).", "phono3py and FourPhonon, phonon Boltzmann transport with three-phonon scattering and randomly sampled four-phonon processes, after a fit of force constants to given forces (14 atoms, 630 three-phonon q-points): 7.3 min on 16 vCPUs (AMD EPYC).", "Together these used 51 vCPU-hours."]}}